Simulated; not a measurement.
{"formula": "SrSnS3", "space_group": "Pnma", "property": "point defect", "of": {"defect": "Sb on Sn's site"}, "method": {"name": "r²SCAN supercell at one k-point, searched from several starting structures in PBEsol, corrected for its size, and set against HSE06's band edges", "program": "VASP 6.6.1, with our DFT code for the band edges and the permittivity, and pydefect 0.10.1 for the correction"}, "notes": ["Charges from +1 to −1 were calculated, in a supercell of 80 atoms whose images lie 11.4 Å apart. There, at one mean-value k-point, away from Γ, VASP relaxed eleven defect structures with PBEsol, and then, with r²SCAN, the best at each charge that the defect held. A relaxation stops, often at its first step in the second functional, once it is predicted to gain under 4 meV more in the first or 8 meV in the second, and that gain is counted. One that runs out of steps may have up to 50 meV left. The size correction (after Kumagai and Oba) uses a static permittivity of 14 to 20 by axis.", "Only the nearest neighbours are listed, so longer bonds may be left out.", "The remaining notes are on the crystal's structure and ground state.", "The gap in r²SCAN is typically 20 to 30% too narrow, by our tests."], "caution": "Some of these results are doubtful; see the notes after them.", "structure": {"cell": {"a": 8.336, "b": 3.888, "c": 14.179}, "sites": [["Sr", "4c", 0.0754, 0.25, 0.1769], ["Sn", "4c", 0.3278, 0.25, 0.9422], ["S", "4c", 0.2039, 0.25, 0.785], ["S", "4c", 0.3472, 0.25, 0.5047], ["S", "4c", 0.4737, 0.25, 0.1043]], "relaxed_in": "r²SCAN", "starting_structure": "a calculated one from the Materials Project"}, "values": {"host_band_gap_eV": 1.61, "stable_charges": null, "transition_levels": [{"charges": "+1/0", "above_valence_band_eV": null, "below_conduction_band_eV": null}, {"charges": "0/-1", "above_valence_band_eV": null, "below_conduction_band_eV": null}], "formation_energy_with_fermi_level_at_valence_band_top_eV": {"+1": -0.42, "0": null, "-1": 1.67}, "formation_energy_with_fermi_level_in_mid_gap_eV": null, "growth_for_these_energies": {"favours_the_defect": "most", "chemical_potentials_from_elements_at_0_K_eV": {"Sb": -0.62, "Sn": -1.16}, "in_equilibrium_with": ["solid SnS₂ from the Materials Project", "solid Sr₂SnS₄ (structure by analogy)", "solid Sr₆Sb₆S₁₇ from the Materials Project", "solid Sr₂SnS₅ (structure by analogy)"]}, "unpaired_electrons": {"+1": 0, "0": 1, "-1": 0}}, "ground_state": {"method": "r²SCAN", "program": "our DFT code", "energy_above_hull_meV_per_atom": 4, "magnetic_order": "none"}, "notes_on_the_results": {"notes": ["Aligned by the mean electrostatic potential, HSE06's valence-band top lies 0.36 eV below r²SCAN's, and its conduction-band bottom 0.12 eV above r²SCAN's, whose gap is 1.12 eV with the supercell's settings. These values leave out spin–orbit coupling, which hardly changes the ground state's gap. Unless it is said below, a deep level stays put while those edges move, so its depth changes by that edge's shift.", "The charges' crossing (+1/−1) lies 1.04 eV above the valence-band top.", "At a charge of +1, it has 6 S at 2.44 to 2.61 Å, where Sn had 6 S at 2.46 to 2.64 Å. At a charge of −1, it has 6 S at 2.53 to 2.84 Å, where Sn had 6 S at 2.46 to 2.64 Å. At a charge of 0 the defect has the localised electron. 23% of its orbital is on one Sb, with 51% in all on six S nearby. The Sb's 6 bonds to S, of 2.44 to 2.61 Å, lengthen by between 0.04 and 0.12 Å.", "These energies put the crystal 4 meV per atom above its competing phases of other formulas, which is within the functional's error, so it is taken as level with them, which narrows the chemical potentials' range or fixes them.", "The following capture's numbers are only for information, and aren't settled, since the energy of one of its two charges isn't. At a charge of 0 the defect can capture a hole from the valence-band top, which frees 0.81 eV. The atoms then move, by 1.8 amu^½ Å in mass-weighted distance, and give 0.33 eV to phonons, so the emission peaks at 0.48 eV. Of that relaxation, 0.11 eV is the correction for the cell's size, mostly for the ions' polarisation beyond it. The motion and its forces are only those within the cell. By the forces that set off that motion, the phonons' mean energy is 27 meV, and so the Huang–Rhys factor is 12. That makes the band 0.22 eV wide at half its height in the cold, and 0.32 eV at 300 K. The two states' parabolas cross 0.18 eV up, which is the classical barrier to capture without light. Any error in HSE06's gap passes into these energies.", "At a charge of 0 the electron is loosely trapped. In our tests such ones came out up to 1.1 eV deeper than in HSE06, so that charge's energy and levels aren't settled. That charge may be the lowest in mid-gap, so the energy there isn't settled.", "These numbers aren't settled, and are only for information. The charges that came out stable are +1, 0 and −1. With the Fermi level at the valence-band top, the formation energy came out at 0.39 eV at a charge of 0. A localised carrier's energy is from an orbital of the distorted cell without it, and moves with its band edge from r²SCAN to HSE06. Counted from the valence-band top, the runs put the level (+1/0) at 0.81 eV and the level (0/−1) at 1.27 eV. In mid-gap the formation energy came out at 0.39 eV.", "With the Fermi level less than 0.42 eV above the valence-band top its energy is below zero, so it would form until it had pushed the Fermi level back."], "on_the_method": {"known_error": "Twenty donors' levels were 0.15 eV from measured ones on average, but the seven deeper than 0.1 eV were 0.4 off and the worst 1.4; formation energies were 0.5 eV off for Schottky and Frenkel pairs, nearly all in halides, and a like calculation of neutral oxygen vacancies was 0.8 eV off."}}, "run_times": {"this_property": ["Our DFT code, r²SCAN single point (20 atoms, 24 k-points): 17 s on 4 vCPUs (AMD EPYC).", "Our DFT code, HSE06 single point with band energies (20 atoms, 32 k-points, bands at 4 k-points): 2.6 min on 32 vCPUs (AMD EPYC).", "Our DFT code, r²SCAN single point with band energies (20 atoms, 42 k-points, bands at 4 k-points): 23 s on 4 vCPUs (AMD EPYC).", "Our DFT code, r²SCAN DFPT Γ-point phonons, permittivity and Born charges with their ground state (20 atoms, 60 k-points, further k-points of its own for the field's response): 1.7 min on 16 vCPUs (AMD EPYC).", "pydefect, finite-size charge corrections, 16 runs: 2 to 4 s each on 4 vCPUs (AMD EPYC), summing to 39 s.", "Its runs, timed or not, include those on the perfect crystal, and any on an element, but not those behind its hull of competing phases."]}}